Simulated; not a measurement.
{"formula": "C15H13N3O5", "space_group": "P-1", "property": "orbital make-up of the electronic states", "method": {"name": "r²SCAN+rVV10, with Löwdin's projections of the states", "program": "our DFT code", "known_error": "In our tests on 61 crystals, our DFT code and VASP agreed within 0.05 eV on a centre and 1 point on a share nine times in ten, but another choice of orbitals often changes a share by 10 to 60% of itself, and typically moves a centre by 0.1 eV, or by 0.3 for an early metal's d and 0.7 for a metal's p."}, "notes": ["Our DFT code projects the states on free atoms' orbitals, made orthogonal by Löwdin's method, and our own script averages over energy, so counts and shares are approximate.", "A shell's centre is the mean energy of the middle 80% of its filled states, over all its element's atoms, and its marks are the means around their 10% and 90% points. Its count includes its share of the bonds, so a formally empty shell has one too.", "Energies are from the valence-band top, and states are counted down to −12 eV. A shell may have gaps between its marks, so its centre is a mean and needn't be a level. Weight in a distant band can pull a mark far out, and the centre too.", "The shares of the highest filled and the lowest empty state are means over any states that are degenerate with them. Those within 0.3 eV can differ, since a flatter band nearby can outweigh that state.", "The rest of the states lies in shells that aren't named, such as most elements' outer s, or in no orbital, as between the atoms."], "caution": "Some of these results are doubtful; see the notes after them.", "values": {"filled_shells": {"C 2p": {"electrons_per_atom": 2.7, "centre_eV": -5.05, "lower_mark_eV": -9.6, "upper_mark_eV": -1.0}, "H 1s": {"electrons_per_atom": 0.6, "centre_eV": -6.05, "lower_mark_eV": -10.3, "upper_mark_eV": -3.0}, "O 2p": {"electrons_per_atom": 4.5, "centre_eV": -4.29, "lower_mark_eV": -8.9, "upper_mark_eV": -1.3}, "N 2p": {"electrons_per_atom": 2.9, "centre_eV": -6.19, "lower_mark_eV": -10.6, "upper_mark_eV": -1.2}}, "shares_within_0.3_eV_of_the_valence_band_top_percent": {"C 2p": 72, "O 2p": 20, "N 2p": 5, "H 1s": 2, "the rest": 1}, "shares_within_0.3_eV_of_the_conduction_band_bottom_percent": {"O 2p": 38, "C 2p": 30, "N 2p": 29, "the rest": 3}, "shares_of_the_highest_filled_state_percent": {"C 2p": 67, "O 2p": 26, "N 2p": 4, "H 1s": 2, "the rest": 1}, "shares_of_the_lowest_empty_state_percent": {"O 2p": 40, "C 2p": 30, "N 2p": 27, "H 1s": 1, "the rest": 3}}, "structure": {"cell": {"a": 7.47, "b": 8.79, "c": 10.76, "alpha": 86.59, "beta": 72.57, "gamma": 75.25}, "sites": [["C", "2i", 0.0307, 0.0391, 0.2462], ["C", "2i", 0.1035, 0.7859, 0.9099], ["C", "2i", 0.1062, 0.9203, 0.8305], ["C", "2i", 0.1669, 0.7418, 0.4532], ["C", "2i", 0.2336, 0.5927, 0.0612], ["C", "2i", 0.2372, 0.7376, 0.9817], ["C", "2i", 0.2464, 0.0033, 0.8235], ["C", "2i", 0.2986, 0.7039, 0.534], ["C", "2i", 0.3013, 0.5823, 0.6266], ["C", "2i", 0.3726, 0.8233, 0.9713], ["C", "2i", 0.3787, 0.9553, 0.8928], ["C", "2i", 0.4371, 0.5515, 0.696], ["C", "2i", 0.4381, 0.7885, 0.5154], ["C", "2i", 0.4293, 0.2395, 0.413], ["C", "2i", 0.4303, 0.3597, 0.3213], ["H", "2i", 0.0453, 0.17, 0.6866], ["H", "2i", 0.0799, 0.6618, 0.4478], ["H", "2i", 0.0952, 0.2556, 0.1438], ["H", "2i", 0.0972, 0.6065, 0.1392], ["H", "2i", 0.2561, 0.1041, 0.7614], ["H", "2i", 0.2427, 0.4922, 0.0022], ["H", "2i", 0.2407, 0.1497, 0.37], ["H", "2i", 0.3534, 0.5649, 0.1035], ["H", "2i", 0.3269, 0.3821, 0.2662], ["H", "2i", 0.4328, 0.4572, 0.7654], ["H", "2i", 0.4424, 0.8807, 0.4444], ["H", "2i", 0.48, 0.7831, 0.0232], ["H", "2i", 0.491, 0.0162, 0.8824], ["O", "2i", 0.0114, 0.5341, 0.6286], ["O", "2i", 0.0205, 0.303, 0.0823], ["O", "2i", 0.1376, 0.127, 0.2501], ["O", "2i", 0.2049, 0.3589, 0.7093], ["O", "2i", 0.3034, 0.1497, 0.4389], ["N", "2i", 0.0402, 0.9034, 0.3146], ["N", "2i", 0.1651, 0.4869, 0.656], ["N", "2i", 0.1607, 0.8706, 0.3896]], "relaxed_in": "r²SCAN+rVV10", "starting_structure": "a measured one from the Crystallography Open Database"}, "ground_state": {"method": "r²SCAN+rVV10", "program": "our DFT code", "energy_above_hull_meV_per_atom": 324, "magnetic_order": "none"}, "notes_on_the_results": {"notes": ["What a shell has below the lowest energy that is counted, as in the 2s bands of N, O and F, is left out, so its count can be short. That limit may run through a band here, so the marks and centres of H 1s and N 2p may depend on it.", "The remaining notes are on the crystal's structure and ground state.", "Its volume ends 7% smaller than in the measured structure from which it began. The calculation leaves out thermal and zero-point expansion.", "In our tests on crystals of molecules, so narrow a gap in r²SCAN+rVV10 was typically 25 to 40% narrower than HSE06's, which may itself be too narrow."]}, "run_times": {"this_property": ["Our DFT code, r²SCAN+rVV10 single point with density of states (72 atoms, 36 k-points, 336-point k-mesh for the density of states): 4.5 min on 16 vCPUs (Intel Xeon)."]}}